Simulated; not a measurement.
{"formula": "Na6OBr4", "space_group": "R-3c", "property": "spin–orbit splittings at the band edges", "method": {"name": "r²SCAN with spin–orbit coupling", "program": "dft", "known_error": "In our tests on 11 semiconductors with no atom heavier than tellurium, r²SCAN's split-off energies were typically 5% under the measured ones (in Carrier and Wei, arXiv:cond-mat/0403409), while its gaps are usually too narrow, and its spin splittings have had only one test against measurement (Sakano et al., arXiv:1205.3005)."}, "notes": ["The bands, and so the gap, were made self-consistent with spin–orbit coupling, with no atom moved.", "The crystal has an inversion, which with time reversal keeps every level twofold, so no band's spins are split.", "The remaining notes are on the crystal's structure and ground state.", "The gap in r²SCAN is typically 20 to 30% too narrow, by our tests."], "values": {"r²SCAN_gap_without_the_coupling_eV": 2.43, "r²SCAN_gap_with_the_coupling_eV": 2.43, "valence_top_at": "Γ", "conduction_bottom_at": "Γ", "valence_spin_splitting_meV": 0, "valence_spin_splitting_coefficient_α_eV_Å": 0, "conduction_spin_splitting_meV": 0, "conduction_spin_splitting_coefficient_α_eV_Å": 0}, "structure": {"cell": {"a": 11.311, "c": 14.099}, "sites": [["Na", "36f", 0.0223, 0.1717, 0.4064], ["O", "6b", 0, 0, 0], ["Br", "6a", 0, 0, 0.25], ["Br", "18e", 0.3574, 0, 0.25]], "relaxed_in": "r²SCAN", "starting_structure": "a guess, made by putting other elements into another crystal's structure, and relaxing or resizing it with learned potentials"}, "ground_state": {"method": "r²SCAN", "program": "dft", "energy_above_hull_meV_per_atom": 34, "magnetic_order": "none"}, "notes_on_the_results": {"notes": ["Without the coupling, neither edge is a threefold level that lies clear of the other bands, so no split-off energy is given."]}, "run_times": {"this_property": ["r²SCAN+SOC single point with band energies (22 atoms, 3×3×3 k-mesh, with a search for the band edges over many further k-points): 18 s on 16 vCPUs (Intel Xeon)."]}}